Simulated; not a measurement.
{"formula": "AgCuSnTe3", "space_group": "P2_1/m", "property": "surface energy and work function", "of": {"face": "(1 0 0)", "terminations": ["Te, with Sn at 0.90 Å beneath it as cut", "Ag, with Te at 0.37 Å beneath it as cut"]}, "method": {"name": "r²SCAN+rVV10 on a slab", "program": "dft"}, "notes": ["The cut breaks 7.9 Ag–Te (2.89 to 2.94 Å) and 5.3 Sn–Te (3.06 Å) bonds per nm², besides 2.6 Te–Te (3.43 Å) contacts, for the two new faces together.", "The slab's two sides differ, so its energy and stress are their means, and any pair of numbers is in the order of the terminations.", "The slab is bare and stoichiometric. A learned potential (PET-OMat) chose its cut and starting positions, from which r²SCAN+rVV10 relaxed it, with its middle held.", "The values leave out spin–orbit coupling."], "caution": "Some of these results are doubtful; see the notes after them.", "values": {"mean_surface_energy_J_per_m2": null, "work_function_eV": null}, "structure": {"cell": {"a": 8.3, "b": 4.295, "c": 8.791, "beta": 85.86}, "sites": [["Ag", "2e", 0.1413, 0.25, 0.3345], ["Cu", "2e", 0.5786, 0.25, 0.9912], ["Sn", "2e", 0.6427, 0.25, 0.3208], ["Te", "2e", 0.0969, 0.25, 0.6611], ["Te", "2e", 0.2484, 0.25, 1.0138], ["Te", "2e", 0.6167, 0.25, 0.6632]], "relaxed_in": "r²SCAN+rVV10", "starting_structure": "a calculated one from the Alexandria database", "slab": {"atoms": 24, "thickness_A": 16.6, "surface_cell": {"a": 4.29, "b": 8.79, "gamma": 90.0}}}, "ground_state": {"method": "r²SCAN+rVV10", "program": "dft", "energy_above_hull_meV_per_atom": 84, "magnetic_order": "none"}, "notes_on_the_results": {"notes": ["More than 3.5 Å below the face, neighbouring atoms move 0.5 Å against each other as the slab relaxes, so it may no longer be a piece of this crystal. So its figures are unreliable, and none is given as a value."], "on_the_method": {"known_error": "None applies, since it gives no value."}}, "run_times": {"this_property": ["The learned potential PET-OMat, first guess at the structure, which DFT may not use (12 atoms): 10 s on 4 vCPUs (Intel Xeon).", "The learned potential PET-OMat, screening and relaxations of candidate slabs, 3 runs (at most 112 atoms): from 54 s (1 face) to 6.9 min (14 faces) on 16 vCPUs, summing to 9.2 min.", "r²SCAN+rVV10 relaxation in a fixed cell, 2 runs (24 atoms, 45 k-points, cell with vacuum): 6 s (11 steps) and 8 s (10 steps) on one H100 GPU.", "r²SCAN+rVV10 relaxation in a fixed cell (48 atoms, 25 k-points, cell with vacuum, 12 steps): 5.7 min on 16 vCPUs (AMD EPYC).", "r²SCAN+rVV10 single point, 2 runs (cell with vacuum): 5 s (24 atoms, 91 k-points) and 7 s (48 atoms, 49 k-points) on one H100 GPU.", "r²SCAN+rVV10 single point, 4 runs: from 30 s (12 atoms, 715 k-points) to 80 s (24 atoms, 392 k-points) on 16 vCPUs (AMD EPYC), summing to 3.3 min.", "r²SCAN+rVV10 relaxation in a fixed cell, 4 runs (24 atoms, cell with vacuum): from 61 s (45 k-points, 6 steps) to 2.6 min (36 k-points, 15 steps) on 16 vCPUs (AMD EPYC), summing to 6.8 min.", "r²SCAN+rVV10 single point, 5 runs: from 30 s (12 atoms, 728 k-points) to 53 s (24 atoms, 91 k-points, cell with vacuum) on 16 vCPUs (AMD EPYC), summing to 3.5 min.", "Together these used 7.6 vCPU-hours and 27 s of an H100.", "These runs were for 7 cuts of its faces together."]}}